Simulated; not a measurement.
{"formula": "Au8Sn3Bi3", "space_group": "C2/m", "property": "orbital make-up of the electronic states", "method": {"name": "r²SCAN, with Löwdin's projections of the states", "program": "our DFT code", "known_error": "In our tests on 61 crystals, our DFT code and VASP agreed within 0.05 eV on a centre and 1 point on a share nine times in ten, but another choice of orbitals often changes a share by 10 to 60% of itself, and typically moves a centre by 0.1 eV, or by 0.3 for an early metal's d and 0.7 for a metal's p."}, "notes": ["Our DFT code projects the states on free atoms' orbitals, made orthogonal by Löwdin's method, and our own script averages over energy, so counts and shares are approximate.", "A shell's centre is the mean energy of the middle 80% of its filled states, over all its element's atoms, and its marks are the means around their 10% and 90% points. Its count includes its share of the bonds, so a formally empty shell has one too.", "Energies are from the Fermi level, and states are counted down to −12 eV, or −17 for Sn 5s, Sn 5p, Bi 6s and Bi 6p. A shell may have gaps between its marks, so its centre is a mean and needn't be a level. Weight in a distant band can pull a mark far out, and the centre too.", "Densities of states are of both spins, and are converged to about 5%, except beside narrow peaks and in dips. Those at the Fermi level are averaged over about 0.1 eV, so beside a steep edge they take in its tail.", "The rest of the states lies in shells that aren't named, such as most elements' outer s, or in no orbital, as between the atoms. Most metals' empty p shells aren't projected on, so their neighbours' counts and shares take in part of that weight.", "These states are calculated without spin–orbit coupling, which would split Au 5d, Bi 6p and Sn 5p."], "structure": {"cell": {"a": 16.588, "b": 4.853, "c": 9.471, "beta": 118.89}, "sites": [["Au", "4i", 0.1261, 0, 0.8805], ["Au", "4i", 0.1313, 0, 0.3621], ["Au", "4i", 0.4138, 0, 0.2937], ["Au", "4i", 0.4462, 0, 0.8108], ["Sn", "2a", 0, 0, 0], ["Sn", "4i", 0.3214, 0, 0.4697], ["Bi", "2c", 0, 0, 0.5], ["Bi", "4i", 0.3145, 0, 0.9334]], "relaxed_in": "r²SCAN", "starting_structure": "a calculated one from the Alexandria database"}, "values": {"filled_shells": {"Au 5d": {"electrons_per_atom": 9.7, "centre_eV": -4.71, "lower_mark_eV": -6.0, "upper_mark_eV": -3.3}, "Sn 5s": {"electrons_per_atom": 1.7, "centre_eV": -7.07, "lower_mark_eV": -9.3, "upper_mark_eV": -1.5}, "Sn 5p": {"electrons_per_atom": 2.6, "centre_eV": -3.47, "lower_mark_eV": -6.8, "upper_mark_eV": -0.5}, "Bi 6s": {"electrons_per_atom": 1.9, "centre_eV": -11.09, "lower_mark_eV": -12.3, "upper_mark_eV": -4.3}, "Bi 6p": {"electrons_per_atom": 3.2, "centre_eV": -3.35, "lower_mark_eV": -6.5, "upper_mark_eV": -0.5}}, "states_at_the_fermi_level_per_eV_per_atom": 0.39, "mean_states_per_eV_per_atom_in_ranges_from_the_fermi_level": {"−1.5 to 0 eV": 0.4, "−0.3 to 0 eV": 0.38, "0 to 0.3 eV": 0.39, "0 to 1.5 eV": 0.38}, "shares_at_the_fermi_level_percent": {"Bi 6p": 32, "Sn 5p": 30, "Au 5d": 14, "Sn 5s": 5, "Bi 6s": 1, "the rest": 19}, "states_at_the_fermi_level_per_eV_per_atom_of_its_element": {"Au 5d": 0.095, "Sn 5s": 0.083, "Sn 5p": 0.54, "Bi 6s": 0.018, "Bi 6p": 0.58}}, "ground_state": {"method": "r²SCAN", "program": "our DFT code", "energy_above_hull_meV_per_atom": 54, "magnetic_order": "none"}, "notes_on_the_results": {"notes": ["Within 1.5 eV of the Fermi level the density of states, per eV and atom and averaged over about 0.1 eV, is highest (0.46) at +1.45 eV. Within 1.5 eV of the Fermi level it is lowest (0.33) at +0.75 eV."]}, "run_times": {"this_property": ["Our DFT code, r²SCAN single point with density of states (14 atoms, 8×8×8 k-mesh, 15×15×15 k-mesh for the density of states): 2.9 min on 16 vCPUs (AMD EPYC)."]}}